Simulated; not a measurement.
{"formula": "HfZrO4", "space_group": "Cmmm", "property": "core-level binding energy in X-ray photoemission", "of": {"line": "Hf 4f7/2"}, "method": {"name": "HSE06 without the valence electrons' spin–orbit coupling, with a core electron taken out of one atom in a supercell of 48 atoms, and the valence electrons relaxed (ΔSCF)", "program": "dft", "known_error": "In our tests without moments, this calculation in HSE06 put 15 measured lines of elements past Ti too low by 0.4 to 2.8 eV, so only differences between one element's crystals should be set against measurements."}, "notes": ["The hole leaves the supercell charged. The DFT code adds 0.54 eV for its periodic images, with the electrons' permittivity of 4.3 to 4.9 that it gives in r²SCAN.", "Counted from the valence band's top, an energy tells as much of that top as of the atom's charge, and a spectrum that is counted from the Fermi level would lie higher.", "The energies are the calculation's own, with no measured line to set their scale. In the supercell, the DFT code's search for a lower state of the electrons was off. Satellites, vibrations and surfaces are left out.", "The remaining notes are on the crystal's structure and ground state.", "The gap in r²SCAN is typically 20 to 30% too narrow, by our tests."], "caution": "The crystal's structure or ground state is in some doubt; see the notes after the results.", "structure": {"cell": {"a": 6.856, "b": 6.871, "c": 3.238}, "sites": [["Hf", "2a", 0, 0, 0], ["Zr", "2c", 0.5, 0, 0.5], ["O", "4g", 0.3043, 0, 0], ["O", "4j", 0, 0.1935, 0.5]], "relaxed_in": "r²SCAN", "starting_structure": "a calculated one from the Materials Project"}, "values": {"binding_energy_from_the_valence_band_top_eV": 13.71, "counted_from": "the valence band's top"}, "ground_state": {"method": "r²SCAN", "program": "dft", "energy_above_hull_meV_per_atom": 52, "magnetic_order": "none"}, "notes_on_the_results": {"notes": ["The same calculation in plain r²SCAN gives 14.97 eV. Part of that difference is the core's own, and alike in all of the element's crystals.", "The remaining notes are on the crystal's structure and ground state.", "Another structure of this formula, one from the Materials Project in space group I4_1md, lies 15 meV per atom below the crystal."]}, "run_times": {"this_property": ["HSE06 single point (6 atoms, 64 k-points): 6 s on 16 vCPUs (AMD EPYC).", "r²SCAN DFPT permittivity and Born charges with their ground state (6 atoms, 128 k-points, 128-point k-mesh for the density and further k-points of its own for the field's response): 17 s on 4 vCPUs (AMD EPYC).", "pydefect, image-charge correction: 1 s on 4 vCPUs (AMD EPYC).", "HSE06 ΔSCF core-level binding energy from a ground state and a spin-polarised core-hole run (48 atoms, 2×2×2 k-mesh): 9.5 min on 16 vCPUs (AMD EPYC).", "r²SCAN single point (6 atoms, 64 k-points): 3 s on 4 vCPUs (AMD EPYC).", "r²SCAN ΔSCF core-level binding energy from a ground state and a spin-polarised core-hole run (48 atoms, 2×2×2 k-mesh): 43 s on 16 vCPUs (AMD EPYC).", "Together these used 2.8 vCPU-hours."]}}